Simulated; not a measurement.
{"formula": "Li4MnI6F", "space_group": "F-43m", "property": "relaxed structure and formation energy", "method": {"name": "r²SCAN+U+rVV10 (U = 1.7 eV on Mn)", "program": "dft", "known_error": "On oxides and halides with a U in our tests, it missed measured formation enthalpies by 0.03 eV per atom and volumes by 2% on average. Its competing phases and elements may have used any of our builds. Put on one zero, their energies agreed within 0.13 meV per atom in nine of ten, but about one magnetic run in fifty ended in another state."}, "notes": ["A learned potential took the relaxation's first steps, and DFT finished it. No distortion of lower symmetry was looked for, except any that an order of spins or orbitals brings, so the crystal may be unstable against one.", "The values with spin–orbit coupling rest on a further run, with no atom moved and the spins started along c. All the others leave it out.", "The hull is built from a list of measured and predicted phases of these elements, in the same method. Most of those were relaxed by a learned potential and then loosely by DFT, which in a few left the potential's cell as it was.", "The energies of the metals with a U, and of O₂, F₂ and Cl₂, each have a shift that is fitted to measured formation enthalpies.", "In our tests on fluorides of Cr and Co, the method favoured the metal's higher valence by about 0.2 eV per metal atom, which bears on the energy above the hull.", "The states at the Fermi level are averaged over about 0.1 eV.", "The formation energy is relative to bcc Li, Mn's fitted energy, solid I₂ and F₂'s fitted energy.", "Our list of phases has no other structure of this formula, so none was compared.", "r²SCAN+U+rVV10 can choose the wrong magnetic order, or give one to a crystal that really has none."], "caution": "Some of these results are doubtful; see the notes after them.", "values": {"formation_energy_eV_per_atom": -1.293, "energy_above_hull_meV_per_atom": 132, "band_gap_eV": 0.0, "states_at_fermi_level_per_eV_per_atom": 0.34, "unenhanced_sommerfeld_coefficient_mJ_per_K2_per_mol_of_atoms": 0.8, "density_g_per_cm3": 3.74, "volume_Å3_per_atom": 31.91, "magnetic_order": "ferromagnetic", "kind_of_order_is_decided_in_this_method": true, "net_moment_μB_per_formula_unit": 4.0, "formation_energy_with_spin_orbit_eV_per_atom": -1.287, "band_gap_with_spin_orbit_eV": 0.0, "dimensions_of_bonding": 3, "is_polar": false, "nearest_neighbours_Å": {"Li–F": 1.91, "Li–I": 2.78, "Mn–I": 2.82}, "neighbours": {"Li": "1 F at 1.91 Å and 3 I at 2.78 Å [LiFI₃ tetrahedron, angles 97 to 120°]", "Mn": "6 I at 2.82 Å [MnI₆ octahedron]", "I": "2 Li at 2.78 Å and 1 Mn at 2.82 Å", "F": "4 Li at 1.91 Å"}, "shortest_distances_of_other_pairs_Å": {"Li–Li": 3.11}, "lowest_mixture_of_other_formulas": [{"formula": "LiI", "space_group": "Fm-3m", "share_of_atoms": 0.5, "formation_energy_eV_per_atom": -1.365, "structure_is_from": "the Materials Project"}, {"formula": "MnI2", "space_group": "P-3m1", "share_of_atoms": 0.25, "formation_energy_eV_per_atom": -0.848, "structure_is_from": "the Materials Project"}, {"formula": "LiF", "space_group": "Fm-3m", "share_of_atoms": 0.167, "formation_energy_eV_per_atom": -3.187, "structure_is_from": "the Materials Project"}, {"formula": "I2", "share_of_atoms": 0.083}], "energy_above_that_mixture_meV_per_atom": 132}, "structure": {"cell": {"a": 11.527}, "sites": [["Li", "16e", 0.3454, 0.3454, 0.3454], ["Mn", "4a", 0, 0, 0], ["I", "24f", 0.2443, 0, 0], ["F", "4c", 0.25, 0.25, 0.25]], "relaxed_in": "r²SCAN+U+rVV10 (U = 1.7 eV on Mn)", "before_relaxation": {"source": "a calculated one, made by putting other elements into a structure from the Materials Project or the Crystallography Open Database and relaxing it with the learned potential PET-OMat", "space_group": "F-43m", "cell": {"a": 11.613}, "sites": [["Li", "16e", 0.3464, 0.3464, 0.3464], ["Mn", "4a", 0, 0, 0], ["I", "24f", 0.2403, 0, 0], ["F", "4c", 0.25, 0.25, 0.25]]}}, "notes_on_the_results": {"notes": ["Through its 3 I and 1 F, Li shares corners with 6 Li (Li–F/I–Li 109 to 130°) and 3 Mn. Through its 6 I, Mn shares corners with 12 Li.", "The Mn ions lie on a symmetry axis and, by a rough count from the net moment, may have their d level partly filled. Uniform strains that split it led to no clearly lower state, but no run started from a Jahn–Teller distortion that alternates from ion to ion. So r²SCAN+U+rVV10 could have missed a gap that needs such a distortion, or an order of the orbitals or charges.", "Occupations of the d shells' natural orbitals, out of 1 for each spin, with U = 1.7 eV on Mn: Mn, majority 1.00 × 3, 0.94 × 2 and minority 0.16 × 2, 0.03 × 3.", "The electrons with a U may settle in several states, and this is the lowest that a search found in this cell.", "Its Fermi level lies about 0.2 eV below a gap of about 2.8 eV, with 1 hole between them for every 12 atoms.", "The crystal comes out as a metal with its U, which suits insulators: a U favours moments, and an order of charges or orbitals that would open a gap can be missed."]}, "run_times": {"relaxation_and_ground_state": ["r²SCAN+U+rVV10 single point, 9 runs (12 atoms, spin-polarised): from 13 s (16 k-points, light settings) to 45 s (4×4×4 k-mesh, light settings) on 4 vCPUs (Intel Xeon), summing to 4.5 min.", "r²SCAN+U+rVV10 single point, 9 runs (spin-polarised): from 13 s (24 atoms, 16 k-points) to 77 s (48 atoms, 128 k-points) on 16 vCPUs, summing to 4.3 min.", "r²SCAN+U+rVV10 search for the lowest filling of the orbitals, 3 runs (spin-polarised, light settings): from 22 s (12 atoms, 2×2×2 k-mesh) to 2.9 min (24 atoms, 4 k-points) on 4 vCPUs (Intel Xeon), summing to 3.8 min.", "r²SCAN+U+rVV10 relaxation, 4 runs (spin-polarised): from 28 s (12 atoms, 5×5×5 k-mesh, 5 steps) to 3.1 min (24 atoms, 64 k-points, 6 steps) on 16 vCPUs (Intel Xeon), summing to 7.1 min.", "r²SCAN+U+rVV10 single point with band energies, 2 runs (12 atoms, 8×8×8 k-mesh, spin-polarised): 45 s (bands at 29 k-points) and 54 s (bands at 7 k-points) on 16 vCPUs (Intel Xeon).", "r²SCAN+U+rVV10 single point with density of states (12 atoms, 4×4×4 k-mesh, 8×8×8 k-mesh for the density of states, spin-polarised): 10 s on 16 vCPUs (AMD EPYC).", "r²SCAN+U+rVV10+SOC single point with density of states (12 atoms, 4×4×4 k-mesh, 8×8×8 k-mesh for the density of states): 43 s on 16 vCPUs (AMD EPYC).", "Together these used 4.3 vCPU-hours."]}}